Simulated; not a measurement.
{"material": "amorphous Ca₀.₆Al₀.₄O₁.₂ on monolayer MoTe₂", "family": "amorphous insulators on monolayer channels", "design": {"channel": "MoTe2", "host": "Ca", "guest": "Al", "share": 0.4, "nitrogen": 0}, "what": "one cell of amorphous Ca₀.₆Al₀.₄O₁.₂", "formula": "Al22Ca33O66", "method": "Quenched from the melt with the learned potential PET-MAD, which also gave the vibrations, and relaxed with its cell in r²SCAN (our DFT code). The gap with vibrations is from one snapshot, so its difference from the gap at rest is noisy. A gap is at Γ. It passes over one filled level for every 20 anions, and up to as many empty ones that are spread over fewer than ten atoms. Our DFT code is version 0.2.0, and VASP is version 6.6.1, in our patched build r10. PET-MAD gives forces in two ways, as the gradient of its energy and by a quicker direct prediction, which needn't agree with it. This cell was quenched with the gradient, and the glasses in the method's own check against measurements with the direct forces. The optical permittivity is from r²SCAN in VASP.", "check_against_measurements": {"summary": "This method failed its check, against 20 barriers for holes by photoemission on MoS₂ and WS₂ of one or more layers. A change of insulator was 1.31 eV off (root mean square), where 0.5 was allowed and predicting no change gives 1.28. The values were 1.0 eV off, and the worst, one each of TiO₂ and ZnO, 2.5 eV. Three changes of channel on silica were 0.95 eV off, against 0.57. Six conduction edges by internal photoemission were from 0.4 eV too low to 1.4 eV too high. These figures are from before hydrogen was tethered to the anions in the melt. The channel's gap, which the barrier for electrons subtracts, is unchecked, as are the density, the permittivity and the bonds.", "properties": {}}, "caveats": ["By our own rule, a cell is partly crystallised if its cations' strongest Bragg peak is over half a perfect crystal's. Glassy ones have 0.15 to 0.4 of it, and some lie between.", "The hybrid's gaps of these glasses can miss those of real films by about 2 eV either way. Silica's is 9.9 eV against a measured 8.9 (Afanas'ev and Stesmans, 2000)."], "quench_ps": 13.8, "partly_crystallised": false, "density_g_cm3": 2.828, "optical_permittivity_zz": 2.898, "gap_ev": {"r2scan": 3.67, "hse06": 4.699, "dielectric_dependent_pbe0": 6.292, "dielectric_dependent_pbe0_with_vibrations": 5.986}, "cations": {"Al": {"anions_around": 4.0, "median_bond_angstrom": 1.77}, "Ca": {"anions_around": 5.515, "median_bond_angstrom": 2.369}}, "largest_force_left_ev_angstrom": 0.047, "structure_from_learned_potential": {"lattice_angstrom": [[12.051, 0.0, 0.0], [0.0, 12.051, 0.0], [0.0, 0.0, 12.051]], "sites_fractional": [["O", 0.2447, 0.7293, 0.0651], ["Ca", 0.371, 0.2526, 0.8115], ["O", 0.3652, 0.4996, 0.9686], ["Ca", 0.196, 0.4811, 0.4238], ["Ca", 0.3427, 0.7039, 0.8801], ["Ca", 0.9253, 0.8417, 0.0293], ["Al", 0.2323, 0.4765, 0.9052], ["O", 0.5044, 0.298, 0.9481], ["O", 0.1361, 0.2045, 0.1607], ["O", 0.853, 0.9864, 0.9352], ["Ca", 0.4796, 0.4284, 0.326], ["Al", 0.7747, 0.2979, 0.9905], ["Ca", 0.7654, 0.8817, 0.3651], ["Ca", 0.3977, 0.6386, 0.1348], ["O", 0.7458, 0.4385, 0.9619], ["O", 0.015, 0.7095, 0.212], ["Al", 0.4601, 0.9665, 0.7599], ["O", 0.1453, 0.4454, 0.0127], ["Al", 0.9343, 0.6769, 0.4568], ["Ca", 0.0052, 0.2434, 0.5206], ["O", 0.2549, 0.166, 0.6851], ["Al", 0.0449, 0.1944, 0.2715], ["Al", 0.4478, 0.4019, 0.041], ["Ca", 0.2074, 0.7794, 0.57], ["Al", 0.12, 0.7375, 0.3178], ["O", 0.4907, 0.0865, 0.8407], ["Al", 0.3619, 0.2164, 0.347], ["Ca", 0.8048, 0.2646, 0.3035], ["O", 0.384, 0.7153, 0.5665], ["O", 0.7811, 0.188, 0.4767], ["Ca", 0.5157, 0.0705, 0.4504], ["O", 0.881, 0.5064, 0.2326], ["Al", 0.9937, 0.4646, 0.3098], ["O", 0.573, 0.8746, 0.7371], ["O", 0.5211, 0.4872, 0.1364], ["O", 0.1724, 0.8615, 0.2574], ["O", 0.7334, 0.7108, 0.77], ["Al", 0.3665, 0.6457, 0.4417], ["O", 0.4765, 0.8047, 0.1461], ["O", 0.0819, 0.7685, 0.7064], ["O", 0.3823, 0.3083, 0.1294], ["O", 0.8333, 0.6964, 0.3552], ["Al", 0.0633, 0.6528, 0.7922], ["Ca", 0.5298, 0.8394, 0.5516], ["Ca", 0.9866, 0.9666, 0.3011], ["Ca", 0.0935, 0.612, 0.0592], ["O", 0.9928, 0.3204, 0.3346], ["Ca", 0.616, 0.3968, 0.8141], ["O", 0.1987, 0.9618, 0.5514], ["O", 0.9237, 0.1313, 0.2168], ["O", 0.1433, 0.3767, 0.5679], ["O", 0.2321, 0.3878, 0.7894], ["Ca", 0.2926, 0.1411, 0.085], ["O", 0.0929, 0.1087, 0.376], ["Ca", 0.2079, 0.3723, 0.1677], ["Al", 0.7306, 0.6303, 0.6465], ["Ca", 0.7883, 0.0729, 0.0874], ["O", 0.3347, 0.1462, 0.4749], ["O", 0.8865, 0.3784, 0.57], ["O", 0.8288, 0.0325, 0.6719], ["O", 0.2041, 0.1513, 0.9102], ["O", 0.4505, 0.6607, 0.3238], ["O", 0.424, 0.0039, 0.6242], ["Ca", 0.037, 0.1219, 0.0283], ["Al", 0.1103, 0.39, 0.7091], ["O", 0.6298, 0.6788, 0.5552], ["O", 0.4729, 0.3585, 0.6895], ["O", 0.7011, 0.2233, 0.8797], ["O", 0.9765, 0.6753, 0.9103], ["O", 0.6874, 0.4944, 0.6729], ["O", 0.5079, 0.2451, 0.3632], ["Ca", 0.7079, 0.4708, 0.152], ["O", 0.796, 0.6666, 0.1034], ["O", 0.2942, 0.3424, 0.3494], ["O", 0.2988, 0.961, 0.0587], ["Ca", 0.8871, 0.144, 0.8101], ["Al", 0.5954, 0.7509, 0.8174], ["O", 0.085, 0.9229, 0.0454], ["O", 0.2287, 0.672, 0.3956], ["Al", 0.8804, 0.6534, 0.2209], ["O", 0.3834, 0.505, 0.4814], ["O", 0.6653, 0.9768, 0.4963], ["O", 0.8971, 0.225, 0.9824], ["O", 0.0306, 0.521, 0.7095], ["Ca", 0.7537, 0.9161, 0.7987], ["Al", 0.2939, 0.0629, 0.5899], ["Al", 0.5766, 0.165, 0.9284], ["O", 0.6696, 0.4383, 0.3579], ["Ca", 0.1924, 0.9527, 0.8851], ["Al", 0.9482, 0.503, 0.586], ["Al", 0.788, 0.051, 0.5319], ["Al", 0.2046, 0.8646, 0.1113], ["O", 0.6259, 0.8118, 0.9448], ["O", 0.5022, 0.643, 0.8073], ["O", 0.8227, 0.9099, 0.1844], ["Ca", 0.487, 0.5553, 0.6422], ["Al", 0.4861, 0.8065, 0.2914], ["O", 0.9985, 0.5407, 0.4451], ["O", 0.0385, 0.7751, 0.4385], ["Ca", 0.6563, 0.6243, 0.3845], ["O", 0.7176, 0.2762, 0.1295], ["O", 0.8672, 0.6319, 0.582], ["Ca", 0.8056, 0.609, 0.9203], ["Ca", 0.708, 0.3575, 0.5337], ["O", 0.1191, 0.5078, 0.2545], ["Al", 0.1397, 0.1629, 0.7782], ["Ca", 0.537, 0.2047, 0.1787], ["O", 0.5877, 0.0819, 0.0483], ["O", 0.0404, 0.2639, 0.7386], ["Ca", 0.6726, 0.8048, 0.123], ["Ca", 0.2592, 0.9946, 0.3585], ["O", 0.6275, 0.7892, 0.3067], ["O", 0.8955, 0.9747, 0.4641], ["Ca", 0.332, 0.3261, 0.5673], ["Ca", 0.0111, 0.9398, 0.6204], ["Ca", 0.4715, 0.9304, 0.0069], ["O", 0.3649, 0.8869, 0.8374], ["O", 0.0615, 0.0413, 0.7732], ["O", 0.3702, 0.1091, 0.2518], ["O", 0.1909, 0.6077, 0.8505], ["O", 0.4331, 0.9011, 0.3862]]}, "structure_after_r2scan": {"lattice_angstrom": [[12.273, 0.136, 0.029], [0.136, 11.925, 0.012], [0.029, 0.012, 11.927]], "sites_fractional": [["O", 0.2423, 0.7223, 0.0715], ["Ca", 0.3723, 0.2515, 0.818], ["O", 0.3667, 0.5024, 0.963], ["Ca", 0.1948, 0.4805, 0.42], ["Ca", 0.3497, 0.7026, 0.881], ["Ca", 0.927, 0.8406, 0.0269], ["Al", 0.2362, 0.4814, 0.8986], ["O", 0.5113, 0.2984, 0.9475], ["O", 0.1334, 0.2014, 0.1639], ["O", 0.8525, 0.9852, 0.9335], ["Ca", 0.4827, 0.4315, 0.3353], ["Al", 0.7736, 0.2968, 0.9894], ["Ca", 0.7582, 0.8849, 0.3624], ["Ca", 0.3943, 0.6329, 0.1383], ["O", 0.744, 0.4394, 0.9631], ["O", 0.0126, 0.7139, 0.2134], ["Al", 0.4616, 0.9663, 0.7584], ["O", 0.1493, 0.4485, 0.0049], ["Al", 0.9344, 0.6836, 0.4595], ["Ca", 0.006, 0.2433, 0.5226], ["O", 0.2575, 0.1657, 0.6907], ["Al", 0.0418, 0.1919, 0.2739], ["Al", 0.4431, 0.3989, 0.0367], ["Ca", 0.2075, 0.7792, 0.5717], ["Al", 0.1194, 0.7368, 0.318], ["O", 0.4935, 0.086, 0.8409], ["Al", 0.3602, 0.2197, 0.3457], ["Ca", 0.8075, 0.266, 0.3024], ["O", 0.3838, 0.7159, 0.5674], ["O", 0.7911, 0.1887, 0.4758], ["Ca", 0.5089, 0.0685, 0.4456], ["O", 0.8766, 0.51, 0.2361], ["Al", 0.9903, 0.4664, 0.3109], ["O", 0.5735, 0.8733, 0.7324], ["O", 0.5155, 0.473, 0.1399], ["O", 0.1692, 0.8625, 0.2593], ["O", 0.7349, 0.7088, 0.775], ["Al", 0.365, 0.6441, 0.4431], ["O", 0.4774, 0.7956, 0.1426], ["O", 0.0791, 0.7725, 0.7043], ["O", 0.3703, 0.3003, 0.1098], ["O", 0.8353, 0.7032, 0.3568], ["Al", 0.0673, 0.6555, 0.7907], ["Ca", 0.5272, 0.8385, 0.5493], ["Ca", 0.9844, 0.9617, 0.3046], ["Ca", 0.093, 0.6108, 0.0634], ["O", 0.9909, 0.3208, 0.3354], ["Ca", 0.6123, 0.4041, 0.8182], ["O", 0.2024, 0.9629, 0.5533], ["O", 0.9253, 0.1294, 0.2158], ["O", 0.1432, 0.3771, 0.5654], ["O", 0.2354, 0.3896, 0.7831], ["Ca", 0.2864, 0.1346, 0.0866], ["O", 0.0865, 0.1055, 0.3816], ["Ca", 0.204, 0.37, 0.1626], ["Al", 0.7309, 0.6299, 0.6492], ["Ca", 0.7883, 0.0737, 0.0874], ["O", 0.3307, 0.1512, 0.4754], ["O", 0.8899, 0.3812, 0.5727], ["O", 0.8278, 0.034, 0.6726], ["O", 0.2003, 0.1477, 0.9139], ["O", 0.4526, 0.6545, 0.3266], ["O", 0.4244, 0.0053, 0.622], ["Ca", 0.0349, 0.1206, 0.031], ["Al", 0.112, 0.3915, 0.7081], ["O", 0.6306, 0.6793, 0.5577], ["O", 0.4709, 0.3627, 0.6967], ["O", 0.7032, 0.2199, 0.8795], ["O", 0.9833, 0.6743, 0.9113], ["O", 0.689, 0.4928, 0.6735], ["O", 0.5035, 0.2448, 0.3599], ["Ca", 0.7032, 0.4698, 0.1525], ["O", 0.8011, 0.6719, 0.0989], ["O", 0.2966, 0.3494, 0.3379], ["O", 0.2961, 0.9533, 0.0585], ["Ca", 0.8906, 0.1429, 0.8101], ["Al", 0.5981, 0.7519, 0.8188], ["O", 0.0848, 0.9205, 0.0433], ["O", 0.2303, 0.6706, 0.3933], ["Al", 0.8801, 0.6586, 0.2205], ["O", 0.3793, 0.5029, 0.4872], ["O", 0.663, 0.9857, 0.4934], ["O", 0.8965, 0.2257, 0.9817], ["O", 0.0326, 0.5242, 0.7097], ["Ca", 0.7479, 0.9217, 0.7995], ["Al", 0.2944, 0.0644, 0.5909], ["Al", 0.5805, 0.1632, 0.9273], ["O", 0.6707, 0.436, 0.3602], ["Ca", 0.1929, 0.9496, 0.8834], ["Al", 0.9495, 0.5061, 0.587], ["Al", 0.7875, 0.0506, 0.5314], ["Al", 0.2015, 0.8611, 0.1121], ["O", 0.6225, 0.822, 0.9433], ["O", 0.5097, 0.642, 0.8105], ["O", 0.8192, 0.9103, 0.1839], ["Ca", 0.4894, 0.5566, 0.6425], ["Al", 0.4874, 0.7998, 0.2893], ["O", 0.9977, 0.5442, 0.4457], ["O", 0.0413, 0.7754, 0.4409], ["Ca", 0.6677, 0.6229, 0.3881], ["O", 0.7179, 0.2749, 0.1297], ["O", 0.8653, 0.635, 0.5838], ["Ca", 0.8178, 0.603, 0.9184], ["Ca", 0.717, 0.356, 0.5376], ["O", 0.1121, 0.5082, 0.2511], ["Al", 0.1406, 0.163, 0.7802], ["Ca", 0.5326, 0.2107, 0.1734], ["O", 0.5893, 0.0803, 0.0499], ["O", 0.0438, 0.2668, 0.7399], ["Ca", 0.673, 0.8079, 0.1192], ["Ca", 0.2571, 0.9955, 0.3588], ["O", 0.6271, 0.7846, 0.3047], ["O", 0.8895, 0.9637, 0.4655], ["Ca", 0.331, 0.3316, 0.5781], ["Ca", 0.0102, 0.9391, 0.6211], ["Ca", 0.4692, 0.9313, 0.0085], ["O", 0.3679, 0.8876, 0.8365], ["O", 0.0627, 0.0425, 0.7724], ["O", 0.3685, 0.1086, 0.2528], ["O", 0.1986, 0.6143, 0.8405], ["O", 0.4337, 0.8983, 0.3826]]}, "run_times": ["r²SCAN and HSE06 on the channel in our DFT code, 2 runs (3 to 12 atoms): 17 to 235 s each on 16 vCPUs (AMD EPYC, Intel Xeon).", "melt and quench of the film with PET-MAD, 16 runs (177 atoms): 2,945 to 3,987 s each on 4 vCPUs (AMD EPYC).", "relaxation of the sheet on the film with PET-MAD and D3, 16 runs (213 atoms): 524 to 851 s each on 4 vCPUs (AMD EPYC, Intel Xeon).", "r²SCAN+rVV10 relaxation of the stack in our DFT code, 15 runs (213 atoms): 108 to 261 s each on 16 vCPUs (AMD EPYC, Intel Xeon).", "melt, quench and vibrations of the glass with PET-MAD, on its energy's gradient, 6 runs (121 atoms): 2,101 to 5,324 s each on 4 vCPUs (AMD EPYC, Intel Xeon).", "r²SCAN relaxation of the glass in our DFT code, 6 runs (121 atoms): 118 to 195 s each on 16 vCPUs (AMD EPYC, Intel Xeon).", "levels of the glass in our DFT code, once with HSE06 and twice with dielectric-dependent PBE0, 6 runs (121 atoms): 244 to 466 s each on 16 vCPUs (AMD EPYC, Intel Xeon).", "r²SCAN+rVV10 relaxation of the stack in our DFT code, with no result as it stopped with an error, 2 runs: 230 to 314 s each on 16 vCPUs (AMD EPYC)."]}